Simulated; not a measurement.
{"material": "amorphous HfTiO₄ on Ge", "family": "amorphous insulators on silicon, germanium and other cubic channels", "design": {"channel": "Ge", "host": "Ti", "guest": "Hf", "share": 0.5, "nitrogen": 0}, "what": "band alignment of amorphous HfTiO₄ and Ge(001), as the mean of 10 stacks", "method": "A stack is periodic, with two abrupt interfaces on Ge(001), and has no native oxide, interlayer, hydrogen or fixed charge. The insulator has just enough extra anions to take the electrons of the faces' cut bonds. The insulator was melted and quenched between the faces by the learned potential PET-MAD, with every mass set to 25 u, under restraints that keep the channel whole, its back bonds free of anions, the anions apart and the film unpolarised. Then r²SCAN relaxed it for up to about eight steps at one k-point, with the channel's inner planes held, and lined up the two sides by the potentials at their atoms. The insulator's edges are medians over 6 cells of the glass alone, which PET-MAD quenched and r²SCAN relaxed. They are from PBE0 with 1/ε∞ of exact exchange, in one snapshot of PET-MAD's zero-point and 300 K vibrations. The channel's edges are HSE06's at r²SCAN's lattice, with the valence edge raised as spin–orbit coupling raises r²SCAN's. The code is our DFT code, but for the channel's lattice and spin–orbit shift and the glass's ε∞, which are VASP's. The optical permittivity is from r²SCAN in VASP.", "check_against_measurements": {"summary": "This method failed its check, against internal photoemission from one group on 12 channels and photoemission from seven groups on silicon. Between channels, a change in the insulator's conduction edge over the channel's valence edge was 0.68 eV off (root mean square), where 0.5 was allowed and predicting no change gives 0.70. A change of insulator was 0.69 eV off for electrons, against 0.64, and 0.87 for holes, against 0.92. Without silica, both were about twice as far off as predicting no change. Against internal photoemission, the conduction edges of insulators other than silica lay 0.5 eV too low on silicon, on average, and 0.5 eV too high on germanium. Barriers for holes were 0.7 eV too high on average, and Al₂O₃'s and HfO₂'s on silicon 0.9 to 2.3 eV too high. Nine of the alloy channels weren't compared, SiGe among them. The channel's gap, which the barrier for electrons subtracts, is unchecked, as are the density, the permittivity and the bonds.", "properties": {}}, "caveats": ["The potential feels no long-range field, and it sets where the ions near the interface end up, and so the interface's dipole. Melting eight pairs again in r²SCAN moved their mean barriers by up to 0.7 eV, and the standard errors leave that out.", "A stack has a gap if r²SCAN gives it over 0.3 eV at its one k-point. The others are averaged in, and the mean is unsound if they are the majority.", "By our own rule, a cell is partly crystallised if its cations' strongest Bragg peak is over half a perfect crystal's. Glassy ones have 0.15 to 0.4 of it, and some lie between.", "The hybrid's gaps of these glasses can miss those of real films by about 2 eV either way. Silica's is 9.9 eV against a measured 8.9 (Afanas'ev and Stesmans, 2000)."], "against_photoemission": "This very pair wasn't compared. In the check's HfO₂ on Ge, the insulator's conduction edge over the channel's valence edge is 0.52 eV above one group's measured value, and the barrier for holes is within 0.1 eV of what follows from that group's gap of the insulator. In the check's Hf₂La₂O₇ on Ge, the insulator's conduction edge over the channel's valence edge is 0.71 eV above one group's measured value, and the barrier for holes is 0.65 eV below what follows from that group's gap of the insulator. This design may miss by another amount.", "percent_of_stacks_with_a_gap": 100.0, "channel_gap_ev": 0.618, "values": {"electron_barrier_ev": 1.588, "hole_barrier_ev": 2.921, "insulator_gap_ev": 5.127, "density_g_cm3": 6.182, "optical_permittivity": 4.397}, "standard_errors_of_sampling": {"electron_barrier_ev": 0.057, "hole_barrier_ev": 0.054, "insulator_gap_ev": 0.024, "density_g_cm3": 0.017, "optical_permittivity": 0.025}, "standard_deviation_between_stacks_ev": 0.159, "with_the_glass_edges_from": {"r2scan": {"electron_barrier_ev": 0.8, "hole_barrier_ev": 2.08}, "hse06": {"electron_barrier_ev": 1.316, "hole_barrier_ev": 2.755}, "dielectric_dependent_pbe0_at_rest": {"electron_barrier_ev": 1.603, "hole_barrier_ev": 3.038}}, "partly_crystallised_but_counted_with_the_rest": {"stacks": "0 of 10", "cells_of_the_glass": "0 of 6"}, "definitions": "The barrier for holes is the channel's valence edge less the insulator's, and that for electrons is the insulator's conduction edge less the channel's. By our own rule, the glass's valence edge passes over one filled level for every 20 anions, which in oxides usually puts it 0.2 to 0.7 eV under the highest, and with nitrogen can put it further. Its conduction edge passes over up to as many empty levels that are spread over fewer than ten atoms.", "run_times": ["r²SCAN and HSE06 on the channel's crystal in our DFT code (8 atoms): 44 s on 16 vCPUs (Intel Xeon).", "melt, quench and vibrations of the glass with PET-MAD, 6 runs (102 atoms): 2,140 to 2,190 s each on 4 vCPUs (AMD EPYC).", "r²SCAN relaxation of the glass in our DFT code, 6 runs (102 atoms): 198 to 529 s each on 16 vCPUs (AMD EPYC, Intel Xeon).", "levels of the glass in our DFT code, once with HSE06 and twice with dielectric-dependent PBE0, 6 runs (102 atoms): 435 to 1,007 s each on 16 vCPUs (AMD EPYC, Intel Xeon).", "melt and quench of the insulator on the channel with PET-MAD, 10 runs (230 atoms): 632 to 1,403 s each on 16 vCPUs (AMD EPYC, Intel Xeon).", "r²SCAN relaxation of the stack in our DFT code, 10 runs (230 atoms): 281 to 1,574 s each on 16 vCPUs (AMD EPYC, Intel Xeon)."]}